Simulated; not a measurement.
{"formula": "ScZr6Zn", "space_group": "Amm2", "property": "orbital make-up of the electronic states", "method": {"name": "r²SCAN, with Löwdin's projections of the states", "program": "our DFT code", "known_error": "In our tests on 61 crystals, our DFT code and VASP agreed within 0.05 eV on a centre and 1 point on a share nine times in ten, but another choice of orbitals often changes a share by 10 to 60% of itself, and typically moves a centre by 0.1 eV, or by 0.3 for an early metal's d and 0.7 for a metal's p."}, "notes": ["Our DFT code projects the states on free atoms' orbitals, made orthogonal by Löwdin's method, and our own script averages over energy, so counts and shares are approximate.", "A shell's centre is the mean energy of the middle 80% of its filled states, over all its element's atoms, and its marks are the means around their 10% and 90% points. Its count includes its share of the bonds, so a formally empty shell has one too.", "In our tests against measurement (in arXiv:1505.05245 and arXiv:2007.11150), r²SCAN put the d states of Zn and Cd 1.6 to 3.2 eV too high.", "Energies are from the Fermi level, and states are counted down to −17 eV. A shell may have gaps between its marks, so its centre is a mean and needn't be a level. Weight in a distant band can pull a mark far out, and the centre too.", "Densities of states are of both spins, and are converged to about 5%, except beside narrow peaks and in dips. Those at the Fermi level are averaged over about 0.1 eV, so beside a steep edge they take in its tail.", "The rest of the states lies in shells that aren't named, such as most elements' outer s, or in no orbital, as between the atoms. Most metals' empty p shells aren't projected on, so their neighbours' counts and shares take in part of that weight.", "The d shell of Sc is wide enough to take in part of the neighbours' states, so its weight in the filled states and at the Fermi level can be too high."], "structure": {"cell": {"a": 4.834, "b": 7.408, "c": 9.982}, "sites": [["Sc", "2a", 0, 0, 0], ["Zr", "2a", 0, 0, 0.4207], ["Zr", "2b", 0.5, 0, 0.2223], ["Zr", "4d", 0, 0.2012, 0.7107], ["Zr", "4e", 0.5, 0.2114, 0.5005], ["Zn", "2b", 0.5, 0, 0.7876]], "relaxed_in": "r²SCAN", "starting_structure": "a calculated one from the Alexandria database"}, "values": {"filled_shells": {"Sc 3d": {"electrons_per_atom": 1.8, "centre_eV": -1.13, "lower_mark_eV": -2.6, "upper_mark_eV": -0.2}, "Zr 4d": {"electrons_per_atom": 3.2, "centre_eV": -1.36, "lower_mark_eV": -2.7, "upper_mark_eV": -0.3}, "Zn 3d": {"electrons_per_atom": 9.9, "centre_eV": -7.04, "lower_mark_eV": -7.1, "upper_mark_eV": -7.0}}, "states_at_the_fermi_level_per_eV_per_atom": 1.28, "mean_states_per_eV_per_atom_in_ranges_from_the_fermi_level": {"−1.5 to 0 eV": 1.18, "−0.3 to 0 eV": 1.26, "0 to 0.3 eV": 1.06, "0 to 1.5 eV": 1.1}, "shares_at_the_fermi_level_percent": {"Zr 4d": 72, "Sc 3d": 12, "the rest": 16}, "states_at_the_fermi_level_per_eV_per_atom_of_its_element": {"Sc 3d": 1.22, "Zr 4d": 1.22, "Zn 3d": 0.02}}, "ground_state": {"method": "r²SCAN", "program": "our DFT code", "energy_above_hull_meV_per_atom": 121, "magnetic_order": "none"}, "notes_on_the_results": {"notes": ["Within 1.5 eV of the Fermi level the density of states, per eV and atom and averaged over about 0.1 eV, is highest (1.31) at −1.40 eV. Within 1.5 eV of the Fermi level it is lowest (0.87) at +0.80 eV."]}, "run_times": {"this_property": ["Our DFT code, r²SCAN single point with density of states (8 atoms, 288 k-points, 1,694-point k-mesh for the density of states): 25 s on 16 vCPUs (AMD EPYC)."]}}